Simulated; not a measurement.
{"series": "CH3C(O)CHC(CH2)O* → CH3CCHC(CH2)O* + O*, on the clean faces of conductors", "what_changes": "the face", "about": "These values are gathered from the members' own records, and the series may have further members that aren't given here. A pair of members is compared in the methods that have both. The methods disagree on it if two put it in opposite orders, each by more than any stated margin, and it's otherwise too close to tell if one is within that margin. Signs are counted likewise. A percentage is null where the mean size is within the margin. Agreement between methods doesn't show that they're right.", "quantities": [{"quantity": "the reaction's energy, in eV", "methods_and_checks": ["Plane-wave PAW DFT. rev-vdW-DF2 made the structures and vibrations, from starts that learned potentials proposed, and r²SCAN+rVV10, optB88-vdW and RPBE are single points on those structures. optB88-vdW is close kin to rev-vdW-DF2, so their agreement shows little, and RPBE has no dispersion, so it binds large fragments too weakly. A star marks what is adsorbed. Each fragment is alone in its cell on a clean face, where a film that grows is crowded and rough. Energies are electronic, with no zero-point energy unless they say so. Against 9 binding energies of H, O and small molecules on Ru, Rh and Ir, derived from measurements, the mean absolute error was 0.33 eV (29% of the mean size) in rev-vdW-DF2, 0.49 (43%) in r²SCAN+rVV10, 0.33 (29%) in optB88-vdW and 0.29 (25%) in RPBE. In rev-vdW-DF2, all of them were too strong. RPBE's error is mostly that of NH₃ and two alkanes, which it binds too weakly or not at all. In rev-vdW-DF2, 7 differences between them of over 0.2 eV (0.61 on average) were 25% off, and 100% had the right sign. So rev-vdW-DF2 missed our pass mark (0.2 eV and 25%, with differences under 50% off and 85% right in sign). Trends between faces are barely tested. No measured case had a halogen, a precursor or a large ligand, or was on Mo or a compound."], "members": [{"member": "CoAl(110)", "rev-vdW-DF2": -0.26, "r²SCAN+rVV10": -0.47, "optB88-vdW": -0.35, "RPBE": -0.2}, {"member": "CoSi(100)", "rev-vdW-DF2": 0.04, "r²SCAN+rVV10": 0.09, "optB88-vdW": 0.05, "RPBE": 0.27}, {"member": "Mo(321)", "rev-vdW-DF2": -1.26, "r²SCAN+rVV10": -1.37, "optB88-vdW": -1.2, "RPBE": -1.2}, {"member": "NiAl(100)", "rev-vdW-DF2": -0.34, "r²SCAN+rVV10": -0.28, "optB88-vdW": -0.47, "RPBE": -0.43}, {"member": "NiSi(010)", "rev-vdW-DF2": -0.72, "r²SCAN+rVV10": -0.81, "optB88-vdW": -0.78, "RPBE": -0.71}, {"member": "NiSi(111)", "rev-vdW-DF2": -0.69, "r²SCAN+rVV10": -0.77, "optB88-vdW": -0.7, "RPBE": -0.58}, {"member": "NiSi₂(111)", "rev-vdW-DF2": -0.01, "r²SCAN+rVV10": -0.12, "optB88-vdW": 0.03, "RPBE": 0.11}, {"member": "Ni₂Al₃(10-11)", "rev-vdW-DF2": -0.78, "r²SCAN+rVV10": -0.82, "optB88-vdW": -0.78, "RPBE": -0.84}, {"member": "ScSi(010)", "rev-vdW-DF2": 0.06, "r²SCAN+rVV10": 0.15, "optB88-vdW": -0.05, "RPBE": 0.13}, {"member": "η₂-CuAl(001)", "rev-vdW-DF2": -0.13, "r²SCAN+rVV10": 0.05, "optB88-vdW": -0.29, "RPBE": 0.0}, {"member": "θ-CuAl₂(001)", "rev-vdW-DF2": -1.12, "r²SCAN+rVV10": -1.17, "optB88-vdW": -1.18, "RPBE": -1.14}, {"member": "θ-CuAl₂(101)", "rev-vdW-DF2": -0.91, "r²SCAN+rVV10": -0.99, "optB88-vdW": -1.05, "RPBE": -0.52}], "agreement": {"margin": 0.05, "all methods but RPBE": {"on_each_member's_sign": {"agree": 8, "disagree": 0, "too_close_to_tell": 4}, "on_each_pair's_order": {"agree": 56, "disagree": 4, "too_close_to_tell": 6}}, "all methods": {"on_each_member's_sign": {"agree": 8, "disagree": 1, "too_close_to_tell": 3}, "on_each_pair's_order": {"agree": 53, "disagree": 7, "too_close_to_tell": 6}}, "r²SCAN+rVV10 against rev-vdW-DF2": {"on_each_member's_sign": {"agree": 9, "disagree": 0, "too_close_to_tell": 3}, "on_each_pair's_order": {"agree": 58, "disagree": 2, "too_close_to_tell": 6}, "mean_difference": -0.0325, "mean_absolute_difference_as_percent_of_the_mean_size": 18.2, "mean_absolute_difference_in_changes_between_members_as_percent_of_their_mean_size": 22.4}, "optB88-vdW against rev-vdW-DF2": {"on_each_member's_sign": {"agree": 9, "disagree": 0, "too_close_to_tell": 3}, "on_each_pair's_order": {"agree": 60, "disagree": 1, "too_close_to_tell": 5}, "mean_difference": -0.0542, "mean_absolute_difference_as_percent_of_the_mean_size": 13.8, "mean_absolute_difference_in_changes_between_members_as_percent_of_their_mean_size": 16.0}, "RPBE against rev-vdW-DF2": {"on_each_member's_sign": {"agree": 9, "disagree": 0, "too_close_to_tell": 3}, "on_each_pair's_order": {"agree": 59, "disagree": 3, "too_close_to_tell": 4}, "mean_difference": 0.0842, "mean_absolute_difference_as_percent_of_the_mean_size": 21.4, "mean_absolute_difference_in_changes_between_members_as_percent_of_their_mean_size": 26.6}}}, {"quantity": "the barrier, as the rise from the reactants to the highest of them, the top and the products, in eV", "methods_and_checks": ["Plane-wave PAW DFT. rev-vdW-DF2 made the structures and vibrations, from starts that learned potentials proposed, and r²SCAN+rVV10, optB88-vdW and RPBE are single points on those structures. optB88-vdW is close kin to rev-vdW-DF2, so their agreement shows little, and RPBE has no dispersion, so it binds large fragments too weakly. A star marks what is adsorbed. Each fragment is alone in its cell on a clean face, where a film that grows is crowded and rough. Energies are electronic, with no zero-point energy unless they say so. Against 15 barriers of small molecules on Ru, Rh, Ir and NiAl, derived from measurements (three are those of functionals that match molecular beams, one of them RPBE), the mean absolute error was 0.41 eV (46% of the mean size) in rev-vdW-DF2, 0.50 (55%) in r²SCAN+rVV10, 0.35 (39%) in optB88-vdW and 0.16 (18%) in RPBE. On average rev-vdW-DF2 put the 7 from the gas 0.56 eV (77%) too low, the 5 splittings on the surface 0.29 eV (31%) too low and the 3 recombinations 0.28 eV (22%) too high. In rev-vdW-DF2, 29 differences between them of over 0.2 eV (0.87 on average) were 58% off, and 86% had the right sign. So rev-vdW-DF2 missed our pass mark (0.2 eV and 25%, with differences under 50% off and 85% right in sign). RPBE met it. Trends between faces are barely tested. No measured case had a halogen, a precursor or a large ligand, or was on Mo or a silicide."], "members": [{"member": "CoAl(110)", "note": "The top had the program's warning on its electronic state: unconfirmed nonmagnetic state.", "rev-vdW-DF2": 0.77, "r²SCAN+rVV10": 0.78, "optB88-vdW": 0.71, "RPBE": 0.93}, {"member": "CoSi(100)", "rev-vdW-DF2": 1.34, "r²SCAN+rVV10": 1.43, "optB88-vdW": 1.38, "RPBE": 1.45}, {"member": "Mo(321)", "rev-vdW-DF2": 0.65, "r²SCAN+rVV10": 0.68, "optB88-vdW": 0.68, "RPBE": 1.15}, {"member": "NiAl(100)", "rev-vdW-DF2": 0.51, "r²SCAN+rVV10": 0.51, "optB88-vdW": 0.43, "RPBE": 0.44}, {"member": "NiSi(010)", "rev-vdW-DF2": 1.31, "r²SCAN+rVV10": 1.47, "optB88-vdW": 1.25, "RPBE": 1.47}, {"member": "NiSi(111)", "rev-vdW-DF2": 0.74, "r²SCAN+rVV10": 0.78, "optB88-vdW": 0.73, "RPBE": 0.93}, {"member": "NiSi₂(111)", "rev-vdW-DF2": 0.95, "r²SCAN+rVV10": 0.95, "optB88-vdW": 0.98, "RPBE": 1.3}, {"member": "Ni₂Al₃(10-11)", "rev-vdW-DF2": 0.5, "r²SCAN+rVV10": 0.51, "optB88-vdW": 0.44, "RPBE": 0.41}, {"member": "ScSi(010)", "note": "The top moves an atom of the slab by 1.05 Å, so it doesn't simply lie on the face as that was cut.", "rev-vdW-DF2": 1.3, "r²SCAN+rVV10": 1.47, "optB88-vdW": 1.22, "RPBE": 1.66}, {"member": "η₂-CuAl(001)", "rev-vdW-DF2": 1.33, "r²SCAN+rVV10": 1.33, "optB88-vdW": 1.32, "RPBE": 1.82}, {"member": "θ-CuAl₂(001)", "rev-vdW-DF2": 0.25, "r²SCAN+rVV10": 0.27, "optB88-vdW": 0.19, "RPBE": 0.22}, {"member": "θ-CuAl₂(101)", "rev-vdW-DF2": 0.59, "r²SCAN+rVV10": 0.48, "optB88-vdW": 0.51, "RPBE": 1.0}], "agreement": {"margin": 0.05, "all methods but RPBE": {"on_each_member's_sign": {"agree": 12, "disagree": 0}, "on_each_pair's_order": {"agree": 54, "disagree": 2, "too_close_to_tell": 10}}, "all methods": {"on_each_member's_sign": {"agree": 12, "disagree": 0}, "on_each_pair's_order": {"agree": 52, "disagree": 8, "too_close_to_tell": 6}}, "r²SCAN+rVV10 against rev-vdW-DF2": {"on_each_member's_sign": {"agree": 12, "disagree": 0}, "on_each_pair's_order": {"agree": 56, "disagree": 0, "too_close_to_tell": 10}, "mean_difference": 0.035, "mean_absolute_difference_as_percent_of_the_mean_size": 6.2, "mean_absolute_difference_in_changes_between_members_as_percent_of_their_mean_size": 18.3}, "optB88-vdW against rev-vdW-DF2": {"on_each_member's_sign": {"agree": 12, "disagree": 0}, "on_each_pair's_order": {"agree": 56, "disagree": 0, "too_close_to_tell": 10}, "mean_difference": -0.0333, "mean_absolute_difference_as_percent_of_the_mean_size": 5.9, "mean_absolute_difference_in_changes_between_members_as_percent_of_their_mean_size": 11.8}, "RPBE against rev-vdW-DF2": {"on_each_member's_sign": {"agree": 12, "disagree": 0}, "on_each_pair's_order": {"agree": 54, "disagree": 4, "too_close_to_tell": 8}, "mean_difference": 0.212, "mean_absolute_difference_as_percent_of_the_mean_size": 28.5, "mean_absolute_difference_in_changes_between_members_as_percent_of_their_mean_size": 55.7}}}]}